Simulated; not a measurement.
{"formula": "AgCuHgSnS4", "space_group": "I-4", "property": "dielectric response", "method": {"name": "r²SCAN perturbation theory, at 0 K", "program": "dft", "known_error": "In our tests against measurements, in r²SCAN, electronic permittivities were typically 5% off (81 crystals)."}, "notes": ["HSE06, or a U, can also open a gap in a crystal that is really a metal, and an insulator's response then doesn't apply to it.", "The remaining notes are on the crystal's structure and ground state.", "The ground state's two gaps alone don't show whether spin–orbit coupling has inverted the bands.", "r²SCAN puts Cu's and Ag's filled d levels too high, so such a compound's gap is typically 0.6 to 1.1 eV too narrow, and can close."], "values": {"static_permittivity": null, "electronic_permittivity": null, "ionic_permittivity": null, "refractive_index": null, "principal_refractive_indices": null, "birefringence": null, "reflectance_below_the_gap": null, "electronic_polarisability_Å3_per_formula_unit": null, "static_permittivity_tensor": null, "electronic_permittivity_tensor": null, "born_charges_e": null, "infrared_active_frequencies_cm-1": null, "permittivity_that_each_adds": null, "other_optical_frequencies_cm-1": null, "highest_polar_longitudinal_frequency_cm-1": null}, "structure": {"cell": {"a": 5.741, "c": 11.132}, "sites": [["Ag", "2a", 0, 0, 0], ["Cu", "2b", 0, 0, 0.5], ["Hg", "2c", 0, 0.5, 0.25], ["Sn", "2d", 0, 0.5, 0.75], ["S", "8g", 0.2198, 0.2427, 0.6176]], "relaxed_in": "r²SCAN", "starting_structure": "a calculated one from the Open Quantum Materials Database"}, "ground_state": {"method": "r²SCAN", "program": "dft", "energy_above_hull_meV_per_atom": 2, "magnetic_order": "none"}, "notes_on_the_results": {"notes": ["No permittivity is given. In r²SCAN the crystal has no gap, so it screens a steady field completely.", "The crystal has no gap in r²SCAN, and a separate run found one of 0.74 eV in HSE06. Band gap in HSE06, with spin–orbit coupling: 0.72 eV, against 0.74 eV without it."]}}